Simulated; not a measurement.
{"material": "amorphous As₂₈Sb₆Te₅₂Se₁₄", "nominal_atomic_percent": {"As": 28.0, "Sb": 6.0, "Se": 14.0, "Te": 52.0}, "how_its_cells_were_made": "A learned potential (a NEP) cooled 6 melts of about 100 atoms (starting temperature 1200 K) at 0.7 K/ps, under 0.3 GPa, and another, PET-MAD, annealed them. VASP, in r²SCAN+rVV10 without spin, then relaxed each glass's atoms and volume at 0 K. The melts were cooled under a load, which was chosen to bring six trial glasses near their measured densities. So fast a quench leaves more disorder than a real glass has, and the composition may really crystallise or unmix.", "cell": "Number 3 of 6. One cell's values scatter about the glass's.", "atoms_in_the_cell": {"As": 28, "Sb": 6, "Se": 14, "Te": 52}, "structure": {"method": "A learned potential's quench, last relaxed in r²SCAN+rVV10 by our DFT code.", "cubic_cell_side_angstrom": 14.95, "positions_angstrom": {"As": [[13.91, 4.08, 4.36], [4.77, 2.54, 4.92], [10.55, 14.64, 7.17], [14.22, 9.09, 9.68], [2.25, 12.33, 4.72], [1.56, 12.43, 0.64], [6.08, 10.45, 5.67], [11.76, 9.2, 6.09], [12.92, 8.06, 3.09], [3.19, 8.88, 7.48], [5.21, 13.14, 14.66], [9.6, 5.35, 0.6], [14.48, 0.54, 4.64], [3.71, 5.54, 10.86], [11.3, 6.3, 3.78], [2.76, 11.28, 8.06], [7.66, 0.86, 14.85], [1.39, 2.05, 9.89], [12.43, 0.46, 8.65], [3.82, 12.55, 1.71], [11.86, 12.6, 6.86], [3.83, 6.59, 14.15], [5.37, 8.62, 8.71], [12.69, 10.62, 12.57], [6.51, 2.3, 6.67], [5.55, 6.34, 7.68], [5.95, 1.1, 3.3], [10.36, 13.19, 10.8]], "Sb": [[6.92, 6.32, 12.62], [10.29, 5.48, 10.71], [4.43, 14.72, 10.42], [8.49, 4.42, 4.23], [0.35, 13.24, 10.81], [2.02, 1.29, 13.55]], "Se": [[10.78, 6.98, 5.99], [3.41, 2.41, 11.07], [11.6, 9.92, 3.81], [9.04, 3.4, 1.9], [5.39, 14.03, 4.51], [14.83, 2.3, 3.01], [8.43, 2.0, 5.23], [0.04, 1.16, 11.77], [7.65, 8.8, 6.34], [4.02, 1.0, 1.79], [3.52, 5.35, 8.47], [4.12, 9.07, 5.27], [14.09, 12.51, 13.06], [7.13, 13.77, 1.06]], "Te": [[12.29, 3.08, 7.99], [12.73, 4.12, 11.28], [2.33, 14.85, 8.54], [8.71, 13.73, 8.81], [10.96, 0.36, 2.66], [8.95, 12.32, 4.49], [12.19, 3.04, 13.81], [0.42, 3.89, 6.54], [9.36, 7.34, 2.3], [0.57, 11.67, 6.61], [0.57, 11.41, 2.91], [7.1, 11.35, 11.62], [6.93, 2.29, 11.2], [0.53, 14.84, 0.66], [10.98, 14.45, 0.03], [2.08, 14.92, 4.45], [4.39, 8.11, 11.08], [9.16, 8.1, 12.92], [7.66, 14.83, 12.4], [9.45, 4.03, 8.44], [9.87, 11.92, 0.06], [5.37, 11.97, 9.54], [6.1, 14.7, 6.94], [1.36, 6.56, 3.15], [13.14, 13.61, 3.28], [5.28, 2.1, 14.76], [12.1, 10.28, 0.15], [3.97, 9.91, 1.83], [2.8, 13.46, 12.42], [8.54, 3.84, 12.89], [5.78, 10.66, 13.98], [2.47, 9.01, 14.5], [1.61, 10.55, 10.3], [12.27, 5.26, 0.43], [6.13, 6.88, 0.38], [0.13, 8.2, 0.68], [11.24, 0.69, 10.95], [12.34, 12.05, 9.39], [11.82, 2.72, 5.26], [11.55, 7.78, 9.31], [0.7, 3.92, 14.42], [2.56, 5.12, 5.26], [2.89, 4.82, 0.86], [7.07, 5.34, 9.54], [1.05, 5.54, 11.17], [14.67, 7.99, 5.0], [0.16, 6.76, 8.82], [9.38, 9.2, 10.39], [14.32, 8.54, 12.28], [5.67, 4.73, 3.86], [7.16, 10.68, 3.22], [9.69, 10.81, 6.81]]}}, "density": {"method": "The volume that VASP's r²SCAN+rVV10 gave after the learned potential's quench.", "known_error": "It was about 4% under the measured density in 32 chalcogenide glasses and films.", "g_per_cm3": 5.25}, "thermal_conductivity": {"method": "Calculated by the harmonic theory of Allen and Feldman, in r²SCAN+rVV10 without spin, by our plane-wave PAW DFT code. That relaxed the cell's atoms again at its volume, to 0.003 eV/Å, and found its force constants by perturbation theory, at 300 eV and Γ. They were interpolated to 4×4×4 wavevectors, with the long-ranged forces of the Born charges. A mode's diffusivity sums its couplings to the others by the heat flux, and we gave that sum's delta function a Gaussian's standard deviation of 0.3 meV, which is four spacings of the lower half of the modes. The modes have Bose–Einstein statistics, and the structure is frozen at every temperature. Anharmonicity, the long free paths of sound waves, any electrons' heat and a film's interfaces are left out.", "known_error": "It usually reads low, and it failed its check on changes. For about 35 chalcogenide glasses and films at room temperature, it gave a median of about 0.75 of the measured value, and 0.6 to 1.15 for eight in ten. Most bulk selenides read about 0.7, as did Ge₂Sb₂Te₅, the best-measured film, while one laboratory's films and two Te-rich glasses mostly read high. It followed the changes among bulk Ge–Ga–Se glasses, but among like tellurides it did worse than assuming none. Other temperatures are unchecked, and many such glasses soften or crystallise below 600 K.", "cautions": ["Some of these results are doubtful; see the notes after them."], "at_300_k_w_per_m_k": 0.131, "along_x_y_and_z_at_300_k_w_per_m_k": [0.134, 0.121, 0.137], "by_temperature_w_per_m_k": {"100 K": 0.124, "150 K": 0.128, "200 K": 0.129, "250 K": 0.13, "300 K": 0.131, "400 K": 0.131, "500 K": 0.131, "600 K": 0.131}, "notes_on_the_results": {"cautions": ["In this cell, halving or doubling the Gaussian changes the value at 300 K by 12%.", "In this cell, halving or doubling the Gaussian changes the value at 100 K by 14%."]}}, "dielectric_response": {"method": "Perturbation theory in r²SCAN+rVV10 by our DFT code, on one shifted k-point, with the ions' part from the harmonic modes at Γ. One soft mode can dominate that part in a cell.", "known_error": "These weren't checked against measurements, and defect levels in a quenched cell's gap can inflate them. In 99 chalcogenide cells the electronic constant was a median 6% above that of a method in VASP, and the static one 9%. In this cell, the program warned that the k-points may be too few for this response.", "electronic_dielectric_constant": 14.2, "static_dielectric_constant": 23.9, "mean_born_charges_e": {"As": 0.98, "Sb": 3.42, "Se": -1.36, "Te": -0.56}}, "run_times": ["r²SCAN+rVV10 relaxation, perturbation theory with a field and Allen–Feldman sums in our DFT code (100 atoms): 4,007 s on 16 vCPUs (Intel Xeon)."]}